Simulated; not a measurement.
{"formula": "RbTl2ClF2", "space_group": "P2_1/m", "property": "band gap", "method": {"name": "HSE06, without phonons or spin–orbit coupling, but for the values that name the coupling", "program": "dft", "known_error": "In our tests on 150 semiconductors to which it gave 1 to 4 eV, HSE06 missed the measured gap by 0.3 eV on average, and was up to about 1 eV too narrow in ionic ones."}, "notes": ["HSE06's band edges were sought on its k-mesh, at points where the ground state's bands lie at or near their edges, and where its own levels pointed to a narrower gap. So a place that symmetry doesn't fix is usually taken from those bands, and is only rough.", "The change that spin–orbit coupling makes to the gap is from HSE06 made self-consistent with it.", "In our tests on five halides of Tl or Pb, HSE06's gap with the coupling was 0.4 to 1.0 eV narrower than the measured one.", "Coordinates of k are in the reciprocal axes of the conventional cell."], "values": {"band_gap_eV": 3.78, "gap_type": "indirect", "valence_top_at": "zone-boundary point k = (0.5, 0, −0.5)", "conduction_bottom_at": "near k = (0, 0.2, 0.5)", "least_direct_gap_eV": 4.17, "least_direct_gap_at": "near k = (0.32, 0, −0.39)", "band_gap_with_spin_orbit_eV": 3.64, "least_direct_gap_with_spin_orbit_eV": 3.93}, "structure": {"cell": {"a": 7.13, "b": 6.148, "c": 7.419, "beta": 106.94}, "sites": [["Rb", "2e", 0.1946, 0.25, 0.4556], ["Tl", "2e", 0.0717, 0.25, 0.9486], ["Tl", "2e", 0.5965, 0.25, 0.1467], ["Cl", "2e", 0.6557, 0.25, 0.7329], ["F", "4f", 0.1365, 0.5076, 0.7341]], "relaxed_in": "r²SCAN+rVV10", "starting_structure": "a calculated one from the Alexandria database"}, "ground_state": {"method": "r²SCAN+rVV10", "program": "dft", "energy_above_hull_meV_per_atom": 42, "band_gap_eV": 3.37, "band_gap_with_spin_orbit_eV": 3.21, "magnetic_order": "none"}, "run_times": {"this_property": ["HSE06 single point with band energies, 2 runs (12 atoms): 21 s (18 k-points, bands at 3 k-points) and 28 s (3×3×3 k-mesh, bands at 10 k-points) on 16 vCPUs (Intel Xeon).", "HSE06+SOC single point with band energies (12 atoms, 18 k-points, bands at 3 k-points): 97 s on 16 vCPUs (Intel Xeon).", "Together these used 39 vCPU-minutes."]}}